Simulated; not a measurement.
{"formula": "InSe", "space_group": "R3m", "property": "a dopant's or impurity's charge states, levels and formation energy", "of": {"defect": "P on Se's site", "site": ["Se", "3a", 0, 0, 0.2832]}, "series": ["Guests on Se's site in InSe (R3m)", "P on Se's site in different crystals"], "results": {"r²SCAN+rVV10": {"method": {"name": "r²SCAN+rVV10 supercell at one k-point, searched from several starting structures in PBEsol, corrected for its size, and set against HSE06's band edges, with the energies of the states that are stable or nearly so from a larger supercell of 128 atoms at four k-points", "program": "VASP 6.6.1 for the supercells and the alignment of the band edges, and our DFT code for the host's permittivities, gap in HSE06 and competing phases, with our own scripts for the search, the relaxations and the size correction", "known_error": "As it's run here, 23 levels of single acceptors were 0.20 eV from measured ones on average, or 48% of their mean depth, and mostly too deep. It gave no value for 1 more, which may be the harder ones. The tests of the method as it's run here weren't blind: the calculation, and our rules for which values count, were refined after results on those cases had been seen, though nothing was fitted to them. With earlier builds and no larger supercell, a blind test missed our pass mark on 15 acceptors, whose depths were 0.20 eV from measured ones on average (75% of the mean depth), and mostly too large. Formation energies were checked only for 8 interstitial 3d metals in Si, and were 0.43 eV (16%) from measured ones on average, and mostly too low.", "formation_energies": "They are VASP's, all raised by 0.01 eV, which is our DFT code's difference from it on single points at a charge of −1, each with its own elements. That is because VASP's PAW files here are lighter."}, "values": {"host_band_gap_in_HSE06_eV": 1.16, "stable_charges": [0, -1], "transition_levels": [{"charges": "0/-1", "above_valence_band_eV": 0.06, "below_conduction_band_eV": 1.1, "kind": "probably a shallow acceptor"}], "formation_energy_with_fermi_level_at_valence_band_top_eV": {"0": 1.47, "-1": 1.52}, "formation_energy_with_fermi_level_in_mid_gap_eV": 0.95, "growth_for_these_energies": {"favours_the_defect": "most", "chemical_potentials_from_elements_at_0_K_eV": {"P": -0.13, "Se": -0.73}, "in_equilibrium_with": ["solid InP from the Materials Project"]}, "unpaired_electrons": {"0": 1, "-1": 0}}, "bader_charges": {"method": "Bader's partition of r²SCAN+rVV10's density in our DFT code, on VASP's structures and spins, in units of e. They are usually much smaller than formal charges.", "by_the_cell's_charge": {"0": {"guest": -0.75, "atom_that_it_replaces": -0.77, "nearest_neighbours": [{"element": "In", "count": 3, "mean_charge": 0.73, "in_the_perfect_crystal": 0.77}]}, "−1": {"guest": -0.8, "atom_that_it_replaces": -0.77, "nearest_neighbours": [{"element": "In", "count": 3, "mean_charge": 0.71, "in_the_perfect_crystal": 0.77}]}}}, "second_code": {"method": "Our DFT code repeated the stable states in r²SCAN+rVV10 as single points on VASP's structures and spins, with its own PAW files and its own energies of the elements. It then searched each for a lower electronic state, with the spin free and the atoms held. The structures, the band edges, any change in a larger supercell and any hydrogen-like estimate are taken from the first calculation, so those aren't checked.", "levels_above_valence_band": {"(0/−1)": {"VASP_eV": 0.06, "dft_eV": 0.06, "difference_as_percent_of_the_gap": 0.2}}, "formation_energy_from_the_elements_in_mid_gap": {"VASP_eV": 1.55, "dft_eV": 1.55, "difference_as_percent": 0.3}, "search_by_charge": {"0": "It found no state more than 0.05 eV lower.", "−1": "It found no state more than 0.05 eV lower."}}}, "HSE06": {"method": {"name": "HSE06 supercell at one k-point, with the atoms relaxed from where r²SCAN+rVV10 left them after a search in PBEsol, and corrected for its size, with r²SCAN+rVV10's changes of energy in a larger supercell of 128 atoms at four k-points", "program": "Our DFT code, after the semilocal runs in VASP 6.6.1, with our own scripts for the search, the relaxations and the size correction", "known_error": "As it's run here, 22 levels of single acceptors were 0.12 eV from measured ones on average, or 29% of their mean depth. It gave no value for 2 more, which may be the harder ones. The tests of the method as it's run here weren't blind: the calculation, and our rules for which values count, were refined after results on those cases had been seen, though nothing was fitted to them."}, "values": {"host_band_gap_eV": 1.15, "stable_charges": [0, -1], "transition_levels": [{"charges": "0/-1", "above_valence_band_eV": 0.15, "below_conduction_band_eV": 0.99, "doubt": "Its hole may be widely spread, which in so small a cell makes it too deep"}]}}, "DD-RSH-CAM": {"method": {"name": "DD-RSH-CAM supercell at one k-point, with the atoms relaxed from where r²SCAN+rVV10 left them after a search in PBEsol, and corrected for its size, with r²SCAN+rVV10's changes of energy in a larger supercell of 128 atoms at four k-points", "program": "Our DFT code, after the semilocal runs in VASP 6.6.1, with our own scripts for the search, the relaxations and the size correction", "known_error": "As it's run here, 20 levels of single acceptors were 0.53 eV from measured ones on average, or 122% of their mean depth, and mostly too deep. We count that as a miss. It gave no value for 4 more, which may be the harder ones. The tests of the method as it's run here weren't blind: the calculation, and our rules for which values count, were refined after results on those cases had been seen, though nothing was fitted to them."}, "values": {"stable_charges": null, "transition_levels": null}}}, "agreement": "The functionals r²SCAN+rVV10 and HSE06 agree that this defect can turn negative (an acceptor level), and that it is stable at a charge of 0 and −1. A level counts here however deep it is, and needn't dope the crystal. The defect has no settled list of charges in DD-RSH-CAM. The one level that can be compared is (0/−1): r²SCAN+rVV10 and HSE06 put it 5% and 13% of the way up their gaps, and differ by 8% of the gap. Levels that aren't settled in DD-RSH-CAM are left out of this comparison, and may differ more. These results aren't independent: the hybrids start from r²SCAN+rVV10's structures and spins, or from each other's, and try no other charge, and r²SCAN+rVV10 takes HSE06's band edges.", "formation_energy_from_the_elements_in_mid_gap": {"about": "The guest comes from its element at 0 K, and any atom that it replaces returns to its own, so no compound limits their chemical potentials. The Fermi level is in the middle of HSE06's gap, and each method has its own lowest charge there. The elements have r²SCAN's structures and magnetic orders in each method, but for weak moments and moves worth under 0.05 eV, and any change that r²SCAN found in a larger supercell is added in each. Unless it's noted otherwise, the r²SCAN and rev-vdW-DF2 values are VASP's, shifted by our DFT code's difference from it on single points in r²SCAN. The HSE06 value comes from the same code and supercells as its levels, with no dispersion forces. The rev-vdW-DF2 value comes from single points in VASP on r²SCAN's structures and spins, at each charge within 0.5 eV of the lowest in r²SCAN. HSE06's and rev-vdW-DF2's formation energies haven't been checked against measurements.", "r²SCAN+rVV10": {"program": "VASP, shifted towards our DFT code", "charge": -1, "energy_eV": 1.55}, "HSE06": {"program": "our DFT code", "charge": -1, "energy_eV": 1.57, "by_charge_with_fermi_level_at_valence_band_top_eV": {"0": 1.99, "−1": 2.14}}, "rev-vdW-DF2": {"program": "VASP, shifted towards our DFT code", "charge": -1, "energy_eV": 1.36}, "agreement": {"on_the_sign": "they agree", "spread_eV": 0.21, "spread_as_percent_of_the_mean_size": 14}}, "explaining_quantities": {"about": "These are for the first supercell, and the charges that came out stable, except those whose energy is only an estimate. Each functional relaxes from the last one's structure, and stops once it's predicted to gain under 8 meV more (16 in r²SCAN, after its first step), so distances may be a few hundredths of an Å off its own minimum, or still the last one's. One k-point can split bonds that should be equal, by as much as 6% for a soft centre in a narrow gap, and so a splitting of that size doesn't show a real distortion. A guest's move off its site may be false too. Orbitals are Kohn–Sham ones at the supercell's one k-point, which misses the band edges, and count from that functional's own valence-band top with no correction for the cell's charge, so they aren't transition levels. The nearest atoms needn't all be bonded.", "host_band_edges_on_r²SCAN+rVV10's_structure_with_the_mean_potentials_aligned": {"r²SCAN+rVV10": {"valence_band_top_eV": 0.0, "conduction_band_bottom_eV": 0.79}, "HSE06": {"valence_band_top_eV": -0.2, "conduction_band_bottom_eV": 0.96}}, "host_static_permittivity_in_r²SCAN_principal_values": [7.6, 10.7, 10.7], "r²SCAN+rVV10": {"moments_and_shares": "within VASP's atomic spheres", "nearest_atoms_of_the_replaced_atom_Å": {"In": [2.65, 2.65, 2.65]}, "by_charge": {"0": {"no_atom_moved_in_this_functional": true, "nearest_atoms_Å": {"In": [2.52, 2.52, 2.52]}, "guest_off_its_site_Å": 0.11, "largest_move_of_a_host_atom_Å": 0.19, "the_cell's_moment_μB": 1, "moment_on_the_guest_μB": 0.09, "highest_filled_orbital": {"eV": -0.05, "percent_on_the_guest": 7}, "lowest_empty_orbital": {"eV": 0.09, "percent_on_the_guest": 10}}, "-1": {"no_atom_moved_in_this_functional": true, "nearest_atoms_Å": {"In": [2.53, 2.53, 2.53]}, "guest_off_its_site_Å": 0.16, "largest_move_of_a_host_atom_Å": 0.21, "the_cell's_moment_μB": 0, "highest_filled_orbital": {"eV": 0.01, "percent_on_the_guest": 9}, "lowest_empty_orbital": {"eV": 1.69, "percent_on_the_guest": 1}}}}, "HSE06": {"moments_and_shares": "Hirshfeld's and Voronoi's, in our DFT code", "nearest_atoms_of_the_replaced_atom_Å": {"In": [2.64, 2.64, 2.64]}, "by_charge": {"0": {"nearest_atoms_Å": {"In": [2.51, 2.51, 2.51]}, "guest_off_its_site_Å": 0.05, "largest_move_of_a_host_atom_Å": 0.16, "the_cell's_moment_μB": 1, "moment_on_the_guest_μB": 0.22, "highest_filled_orbital": {"eV": -0.07, "percent_on_the_guest": 8}, "lowest_empty_orbital": {"eV": 0.3, "percent_on_the_guest": 18}}, "-1": {"no_atom_moved_in_this_functional": true, "nearest_atoms_Å": {"In": [2.52, 2.52, 2.52]}, "guest_off_its_site_Å": 0.16, "largest_move_of_a_host_atom_Å": 0.21, "the_cell's_moment_μB": 0, "highest_filled_orbital": {"eV": 0.01, "percent_on_the_guest": 11}, "lowest_empty_orbital": {"eV": 2.11, "percent_on_the_guest": 2}}}}, "DD-RSH-CAM": {"moments_and_shares": "Hirshfeld's and Voronoi's, in our DFT code", "nearest_atoms_of_the_replaced_atom_Å": {"In": [2.64, 2.64, 2.64]}, "by_charge": {"0": {"is_settled": false, "nearest_atoms_Å": {"In": [2.51, 2.52, 2.52]}, "guest_off_its_site_Å": 0.05, "largest_move_of_a_host_atom_Å": 0.16, "the_cell's_moment_μB": 1, "moment_on_the_guest_μB": 0.24, "highest_filled_orbital": {"eV": -0.11, "percent_on_the_guest": 8}, "lowest_empty_orbital": {"eV": 0.56, "percent_on_the_guest": 19}}, "-1": {"is_settled": false, "no_atom_moved_in_this_functional": true, "nearest_atoms_Å": {"In": [2.52, 2.52, 2.52]}, "guest_off_its_site_Å": 0.16, "largest_move_of_a_host_atom_Å": 0.21, "the_cell's_moment_μB": 0, "highest_filled_orbital": {"eV": -0.01, "percent_on_the_guest": 12}, "lowest_empty_orbital": {"eV": 2.4, "percent_on_the_guest": 1}}}}}, "structure": {"host": {"relaxed_in": "r²SCAN+rVV10", "relaxed_by": "our DFT code", "cell": {"a": 4.019, "c": 25.252}, "sites": [["In", "3a", 0, 0, 0], ["In", "3a", 0, 0, 0.1103], ["Se", "3a", 0, 0, 0.2832], ["Se", "3a", 0, 0, 0.4938]], "starting_structure": "a calculated one from the Materials Project"}, "defect_in_r²SCAN+rVV10": {"supercell_vectors_Å": [[-8.038, 2.32, -8.417], [-2.01, -8.122, -8.417], [-10.048, 1.16, 8.417]], "the_16_nearest_atoms_from_the_guest_by_charge_Å": {"0": [["In", 0.0, -2.19, 1.26], ["In", 1.89, 1.1, 1.26], ["In", -1.89, 1.1, 1.26], ["Se", 2.01, -1.15, -2.95], ["Se", -2.01, -1.15, -2.95], ["Se", 0.0, 2.33, -2.95], ["Se", 2.02, -3.49, 0.11], ["Se", -2.02, -3.49, 0.11], ["Se", -4.04, 0.02, 0.11], ["Se", -2.01, 3.5, 0.1], ["Se", 4.04, 0.01, 0.11], ["Se", 2.02, 3.51, 0.11], ["In", 0.0, 0.01, -4.22], ["In", -2.0, 1.17, 4.07], ["In", 0.01, -2.32, 4.08], ["In", 2.02, 1.18, 4.07]], "-1": [["In", 0.01, -2.15, 1.33], ["In", 1.86, 1.07, 1.33], ["In", -1.85, 1.09, 1.34], ["Se", -2.0, -1.16, -2.91], ["Se", 0.02, 2.33, -2.91], ["Se", 2.03, -1.17, -2.91], ["Se", -4.01, 0.01, 0.17], ["Se", -2.0, -3.49, 0.16], ["Se", -2.01, 3.49, 0.16], ["Se", 2.02, 3.48, 0.16], ["Se", 2.02, -3.49, 0.16], ["Se", 4.03, 0.0, 0.17], ["In", 0.01, 0.0, -4.17], ["In", -1.98, 1.16, 4.14], ["In", 0.01, -2.32, 4.13], ["In", 2.02, 1.16, 4.13]]}}}, "notes": {"on all the methods": ["Charges from +1 to −1 were calculated, in a supercell of 48 atoms whose images lie 11.9 Å apart. There, at one mean-value k-point, away from Γ, VASP relaxed 39 defect structures with PBEsol, and then, with r²SCAN+rVV10, the best at each charge that the defect held. A relaxation stops, often at its first step in the second functional, once it is predicted to gain under 4 meV more in the first or 8 meV in the second (16 after its first step), and that gain is counted. One that runs out of steps may have up to 50 meV left. The size correction (after Kumagai and Oba) uses a static permittivity of 7.6 to 10.7 by axis. Of the structures in PBEsol, 16 began from random distortions on the reported site, at charges of 0 and −1, and six of these came to no usable end. Where PBEsol left other forms near the best there, the lowest few were relaxed in r²SCAN+rVV10 too. Last, one in PBEsol began from the best structure of a nearby charge. That stage found no clearly lower state that is counted. Each of two sites of Se had its own search through the charges. The numbers here are for the site Se1, on which the defect costs least in r²SCAN+rVV10, to within 0.05 eV, at a charge of 0.", "An element's sites are numbered in the order in which the structure lists them.", "Every value leaves out spin–orbit coupling, which in r²SCAN+rVV10 narrows the host's gap by 0.02 eV (3%).", "The host was relaxed with its symmetry kept. On a coarser k-mesh that both codes took, VASP's gap with the supercell's PAW files differs from our DFT code's in HSE06 by −0.017 eV (−1.5%), and in DD-RSH-CAM by −0.008 eV (−0.5%).", "DD-RSH-CAM's share of exact exchange comes from the electronic permittivity in r²SCAN, and wasn't made self-consistent. Fitted to the screening in the random-phase approximation on r²SCAN's bands, its inverse range is 1.18 Å⁻¹.", "The search can still miss a lower structure. In 91 settled defects of a random sample, twelve further random starting structures at each charge that they held lowered the least energy at some Fermi level by over 0.1 eV in 11, in r²SCAN's first supercell. The median of those falls was 0.4 eV (17% of the gap), and the largest 1.9 eV. Counting unstable charges too, 27 of 424 states fell by over 0.1 eV. This record's values include no such further random structures.", "To scale any error here, 0.1 eV is 8.7% of this crystal's gap in HSE06. The tests and other runs of ours that the methods' notes cite mostly used earlier builds of the programs."], "on r²SCAN+rVV10": ["Aligned by the mean electrostatic potential, HSE06's valence-band top lies 0.20 eV below r²SCAN+rVV10's, and its conduction-band bottom 0.17 eV above r²SCAN+rVV10's, whose gap is 0.79 eV with the supercell's settings. Unless it is said below, a deep level stays put while those edges move, so its depth changes by that edge's shift.", "With r²SCAN+rVV10, VASP also relaxed the states that are stable or nearly so in a larger supercell, of 128 atoms whose images lie 16.1 Å apart, and corrected them likewise. That changed their energies by +0.15 eV at 0 and +0.02 eV at −1. In that cell they and the perfect crystal were last relaxed with four k-points in place of one, which by itself changed their energies by up to 0.01 eV, except that a state with a trapped or a widely spread carrier kept one, and takes that change from a state without it. The results include those changes, while the structures are the first cell's. Any other charge takes the change of the nearest one that was repeated. Counting from the valence-band top, the first cell alone gave (0/−1) at 0.18 eV. A still larger cell might move (0/−1) by up to as much again, either way.", "At a charge of 0 the hole has a wide orbital made of the band's own states, so that hole's energy is counted from the valence-band top, and moves with it from r²SCAN to HSE06.", "At a charge of −1, it has 3 In at 2.53 Å, where Se had 3 In at 2.64 Å. At a charge of 0, with one unpaired electron, it has 3 In at 2.52 Å, where Se had 3 In at 2.64 Å.", "The levels on the other site are only for information, and are from r²SCAN+rVV10's energies in the first supercell, counted from HSE06's valence-band top. On Se2 it costs as much in mid-gap, and has (0/−1) shallow, about 0.04 eV from the valence-band top by a hydrogen-like model.", "With the Fermi level at the valence-band top, the formation energy is 3.05 eV at a charge of +1. By these runs that charge is never stable, and in a larger cell the defect may not keep it.", "The level (0/−1) is probably shallow, since nearly all of its depth is the correction for the cell's size.", "The chemical potentials rest on energies at 0 K in r²SCAN+rVV10, by our DFT code, of the elements, the host and any competing phases, each relaxed within its symmetry and searched for lower magnetic states in small cells. Those phases were picked from lists of known and predicted crystals by earlier calculations and learned potentials' estimates, so one may have been missed. Unmeasured cells that seem to be only the host with a little of the guest weren't counted.", "The formation energy depends only on the difference between the two chemical potentials, and other pairs may give the same.", "Only the nearest neighbours are listed, so longer bonds may be left out."], "on HSE06": ["Our DFT code then relaxed the perfect cell and three of the defect's structures in HSE06, on the same lattice but without dispersion forces. The perfect cell's atoms moved by up to 0.02 Å, which gained 0.04 eV, and the defect's structures were given the same moves beforehand. The valence-band top and the gap of 1.15 eV are HSE06's by our DFT code for the crystal's own cell, whose atoms were relaxed likewise, but on a k-mesh and with its symmetry kept. That narrowed the gap by 0.01 eV.", "A carrier is widely spread in the hybrid. In so small a cell such a hole's exchange with itself and the size correction tend to make its level too deep, and it may really be shallow.", "At each structure's end our DFT code searched for a lower electronic state, with the net spin free. The atoms were held in that search, so it can miss a state that is lower only once they have moved. For the states that count it found none more than 0.03 eV lower.", "With r²SCAN+rVV10, VASP also relaxed the states that are stable or nearly so in a larger supercell, of 128 atoms whose images lie 16.1 Å apart, and corrected them likewise. That changed their energies by +0.15 eV at 0 and +0.02 eV at −1. In that cell they and the perfect crystal were last relaxed with four k-points in place of one, which by itself changed their energies by up to 0.01 eV, except that a state with a trapped or a widely spread carrier kept one, and takes that change from a state without it. HSE06 wasn't run in that cell, and its energies at those charges are given the same changes. A still larger cell might move a level by up to as much again, either way. Any other charge takes the change of the nearest one that was repeated.", "As the Fermi level rises through the gap, the defect's charge goes from 0 to −1. (0/−1) lies 0.15 eV above the valence-band top and 0.99 eV below the conduction-band bottom. No positive state was found to be stable in the gap.", "Counting from the valence-band top, the study from r²SCAN+rVV10's energies, in HSE06's gap of 1.16 eV on r²SCAN's structure, has (0/−1) at 0.06 eV.", "At a charge of −1, it has 3 In at 2.52 Å, where Se had 3 In at 2.63 Å. At a charge of 0, with one unpaired electron, it has 3 In at 2.51 Å, where Se had 3 In at 2.63 Å.", "The defect's own relaxation in HSE06 gained 0.02 eV at +1, 0.01 eV at 0 and 0.00 eV at −1. At a charge of 0 a carrier has a wide orbital, which in so small a cell gains up to 0.09 eV too much by exchange with itself, so it may be bound that much less.", "The following capture's numbers are only for information, and aren't settled, since a carrier has a wide orbital, which so small a cell confines. At a charge of 0 the defect can capture an electron from the conduction-band bottom, which frees 0.99 eV. The atoms then move, by 1.8 amu^½ Å in mass-weighted distance, and give 0.09 eV to phonons, so the emission peaks at 0.90 eV. Of that relaxation, 0.04 eV is the correction for the cell's size, mostly for the ions' polarisation beyond it. The motion and its forces are only those within the cell. They relax too little within the cell for the phonons' energy to be told from noise, but by a classical estimate the band is 0.16 eV wide at half its height at 300 K. As it came, that energy is 19 meV, for a Huang–Rhys factor of 4.8, which is only for information. The two states' parabolas cross 2.2 eV up, which is the classical barrier to capture without light. Any error in HSE06's gap passes into these energies.", "The levels on the other site are only for information, and are from r²SCAN+rVV10's energies in the first supercell, counted from HSE06's valence-band top. On Se2 it costs as much in mid-gap, and has (0/−1) shallow, about 0.04 eV from the valence-band top by a hydrogen-like model.", "Only the nearest neighbours are listed, so longer bonds may be left out."], "on DD-RSH-CAM": ["Our DFT code then relaxed the perfect cell and three of the defect's structures in DD-RSH-CAM, on the same lattice but without dispersion forces. The perfect cell's atoms moved by up to 0.01 Å, which gained 0.04 eV, and the defect's structures were given the same moves beforehand. The valence-band top and the gap of 1.45 eV are DD-RSH-CAM's by our DFT code for the crystal's own cell, whose atoms were relaxed likewise, but on a k-mesh and with its symmetry kept. That narrowed the gap by 0.03 eV. DD-RSH-CAM's share of exact exchange falls from 100% at short range to 14% at long range, which is the inverse of the crystal's electronic permittivity, and is half way between at 0.4 Å.", "At each structure's end our DFT code searched for a lower electronic state, with the net spin free. The atoms were held in that search, so it can miss a state that is lower only once they have moved. For the states that count it found none more than 0.03 eV lower.", "With r²SCAN+rVV10, VASP also relaxed the states that are stable or nearly so in a larger supercell, of 128 atoms whose images lie 16.1 Å apart, and corrected them likewise. That changed their energies by +0.15 eV at 0 and +0.02 eV at −1. In that cell they and the perfect crystal were last relaxed with four k-points in place of one, which by itself changed their energies by up to 0.01 eV, except that a state with a trapped or a widely spread carrier kept one, and takes that change from a state without it. DD-RSH-CAM wasn't run in that cell, and its energies at those charges are given the same changes. A still larger cell might move a level by up to as much again, either way. Any other charge takes the change of the nearest one that was repeated.", "Its levels in DD-RSH-CAM aren't settled, since at a charge of 0 a carrier has a wide orbital, which in so small a cell gains up to 0.2 eV too much by exchange with itself.", "Counting from the valence-band top, the study from r²SCAN+rVV10's energies, in HSE06's gap of 1.2 eV, has (0/−1) at 0.06 eV. That puts (0/−1) 1.10 eV below HSE06's conduction-band bottom.", "These further numbers aren't settled. By DD-RSH-CAM's own states, at +1, 0 and −1, (0/−1) lies 0.27 eV above the valence-band top. The energy of so spread a hole depends on the cell. At its one k-point, the perfect crystal's highest filled level lies 0.18 eV below the valence-band top, and the hole gains up to 0.22 eV by exchange with itself."]}, "run_times": ["HSE06 single point, with a search for lower states, in our DFT code, 2 runs (48 atoms): 154 to 252 s each on 8 vCPUs (AMD EPYC, Intel Xeon).", "HSE06 relaxation, with a search for lower states, in our DFT code, 4 runs (48 atoms): 122 to 597 s each on 8 vCPUs (AMD EPYC, Intel Xeon).", "HSE06 band edges of the host in our DFT code (4 atoms): 7 s on 16 vCPUs (AMD EPYC).", "HSE06 relaxation of the host's own cell in our DFT code (4 atoms): 19 s on 8 vCPUs (Intel Xeon).", "HSE06 band edges of the host in our DFT code (4 atoms): 14 s on 8 vCPUs (Intel Xeon).", "DD-RSH-CAM single point, with a search for lower states, in our DFT code (48 atoms): 212 s on 8 vCPUs (AMD EPYC).", "DD-RSH-CAM relaxation, with a search for lower states, in our DFT code, 4 runs (48 atoms): 170 to 1,875 s each on 8 vCPUs (AMD EPYC, Intel Xeon).", "DD-RSH-CAM band edges of the host in our DFT code (4 atoms): 10 s on 16 vCPUs (AMD EPYC).", "DD-RSH-CAM relaxation of the host's own cell in our DFT code (4 atoms): 23 s on 8 vCPUs (Intel Xeon).", "DD-RSH-CAM band edges of the host in our DFT code (4 atoms): 13 s on 8 vCPUs (AMD EPYC).", "HSE06 single point of a reference in our DFT code, 2 runs (3 to 4 atoms): 9 to 17 s each on 8 vCPUs (AMD EPYC).", "r²SCAN+rVV10 single point, with a search for lower states, in our DFT code, 3 runs (48 atoms): 53 to 290 s each on 8 vCPUs (AMD EPYC, Intel Xeon).", "r²SCAN+rVV10 single point of a reference in our DFT code, 2 runs (3 to 4 atoms): 3 to 10 s each on 8 vCPUs (AMD EPYC, Intel Xeon)."]}